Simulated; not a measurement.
{"formula": "CaNi2Al8", "space_group": "Pbam", "property": "Bader charges", "method": {"name": "r²SCAN, with Bader's analysis of the density", "program": "our DFT code", "known_error": "In our tests on over 100 crystals, our DFT code's and VASP's mean charges of an element differed by 0.01 e in the median, and by about 0.3 e at most, in perchlorates, where our DFT code's match a calculation with all the electrons."}, "notes": ["Sites are numbered by element in the order of the structure's list, and are given only where an element's atoms differ by 0.05 e or more.", "A Bader charge is not an oxidation state: in a salt it's usually smaller, and in an alloy it also counts how the atoms share the space.", "Our own script averages the atoms' charges, and gives any maximum of the density on a bond between two like atoms of a non-metal or metalloid to those atoms.", "Electrons between the atoms, as in an electride, count as an atom's unless the density has a maximum there."], "structure": {"cell": {"a": 12.485, "b": 14.393, "c": 3.947}, "sites": [["Ca", "4g", 0.1593, 0.1824, 0], ["Ni", "4g", 0.0354, 0.5939, 0], ["Ni", "4g", 0.1542, 0.9038, 0], ["Al", "2a", 0, 0, 0], ["Al", "2d", 0, 0.5, 0.5], ["Al", "4g", 0.0982, 0.7464, 0], ["Al", "4g", 0.1589, 0.4552, 0], ["Al", "4h", 0.0252, 0.8678, 0.5], ["Al", "4h", 0.0473, 0.3205, 0.5], ["Al", "4h", 0.1614, 0.6195, 0.5], ["Al", "4h", 0.1667, 0.0106, 0.5], ["Al", "4h", 0.2378, 0.8273, 0.5]], "relaxed_in": "r²SCAN", "starting_structure": "a calculated one from the Materials Project"}, "values": {"mean_charges_e": {"Ca": 1.27, "Ni": -4.03, "Al": 0.85}, "charges_of_unlike_sites_e": {"Ni1": -3.84, "Ni2": -4.23, "Al1": 1.04, "Al2": 1.57, "Al3": 1.1, "Al4": 1.31, "Al5": 0.39, "Al6": 0.67, "Al7": 0.6, "Al8": 0.73, "Al9": 0.69}, "mean_basin_volumes_Å3": {"Ca": 13.7, "Ni": 29.3, "Al": 13.1}}, "ground_state": {"method": "r²SCAN", "program": "our DFT code", "energy_above_hull_meV_per_atom": 0, "magnetic_order": "none"}, "run_times": {"this_property": ["Our DFT code, r²SCAN single point with Bader charges (44 atoms, 132 k-points): 52 s on 16 vCPUs (AMD EPYC)."]}}